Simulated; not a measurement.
{"formula": "InAlP2", "space_group": "I-42d", "property": "point defect", "of": {"defect": "interstitial Al"}, "method": {"name": "HSE06 supercell at one k-point, with the atoms held where r²SCAN left them after a search in PBEsol, and corrected for its size", "program": "VASP 6.6.1, with our DFT code for the band gap and the permittivities, and pydefect 0.10.1 for the correction", "known_error": "This sort of defect wasn't checked systematically, but donors' levels deeper than 0.1 eV were 0.3 eV from measured ones on average, and anion vacancies' 0.5 eV."}, "notes": ["Charges from +3 to +1 were calculated, in a supercell of 48 atoms whose images lie 10.6 Å apart. There, at one mean-value k-point, away from Γ, VASP relaxed seven defect structures with PBEsol, and then, with r²SCAN, the best at each charge that the defect held. A relaxation stops, often at its first step in the second functional, once it is predicted to gain under 4 meV more in the first or 8 meV in the second, and that gain is counted. One that runs out of steps may have up to 50 meV left. The size correction (after Kumagai and Oba) uses a static permittivity of 10.9 to 11.1 by axis.", "Each charge's spin was chosen in PBEsol, at a k-point that splits degenerate levels, so a higher one may be the true one. Only its likeliest places were calculated, so a lower one may have been missed. Only the nearest neighbours are listed, so longer bonds may be left out.", "A shallow level's depth isn't the hybrid's own, since the model takes its mass and permittivity from the study in r²SCAN.", "The remaining notes are on the crystal's structure and ground state.", "The gap in r²SCAN is typically 20 to 30% too narrow, by our tests."], "caution": "Some of these results are doubtful; see the notes after them.", "structure": {"cell": {"a": 5.691, "c": 11.327}, "sites": [["In", "4a", 0, 0, 0], ["Al", "4b", 0, 0, 0.5], ["P", "8d", 0.2773, 0.25, 0.125]], "relaxed_in": "r²SCAN", "starting_structure": "a calculated one from the Alexandria database"}, "values": {"host_band_gap_eV": 2.36, "stable_charges": [3, 2, 1, 0], "further_charges_may_be_stable": true, "transition_levels": [{"charges": "+3/+2", "above_valence_band_eV": 1.06, "below_conduction_band_eV": 1.3}, {"charges": "+2/+1", "above_valence_band_eV": 1.48, "below_conduction_band_eV": 0.87}, {"charges": "+1/0", "above_valence_band_eV": 2.31, "below_conduction_band_eV": 0.04, "kind": "shallow donor"}]}, "ground_state": {"method": "r²SCAN", "program": "our DFT code", "energy_above_hull_meV_per_atom": 0, "magnetic_order": "none"}, "notes_on_the_results": {"notes": ["VASP then ran HSE06 on three of the defect's structures and on the perfect cell, with the atoms held. Those are the states that were stable in r²SCAN or might become so, and the hybrid hasn't tested any other charge. The valence-band top is the perfect cell's highest level, moved by r²SCAN's step from its k-point to the true top, and the gap of 2.4 eV is HSE06's by our DFT code.", "As the Fermi level rises through the gap, the defect's charge goes from +3 to +2, then +1, then 0. (+3/+2) lies 1.06 eV above the valence-band top and 1.30 eV below the conduction-band bottom. (+2/+1) lies 1.48 eV above the valence-band top and 0.87 eV below the conduction-band bottom. (+1/0) is shallow: no supercell had that charge, and a hydrogen-like model with a calculated band mass of 0.36 free-electron masses binds it by roughly 0.041 eV. No negative state was found to be stable in the gap.", "Counting from the valence-band top, the study from r²SCAN's energies, in the same gap, has (+3/+2) at 1.06 eV; (+2/+1) at 1.50 eV; (+1/0) shallow, about 0.041 eV from the conduction-band bottom by a hydrogen-like model.", "At a charge of +3, it has 4 P at 2.37 to 2.40 Å. At a charge of +2, with one unpaired electron and 33% of the atoms' spin on one Al, it has 4 P at 2.42 Å. At a charge of +1, it has 4 P at 2.42 to 2.45 Å and 2 Al at 2.91 to 2.94 Å.", "No run was made at a charge of 0, so a deeper state there isn't ruled out. No run was made at a negative charge, since the search stops where PBEsol shows no level of the defect's own for more electrons, so such a state isn't ruled out."]}, "run_times": {"this_property": ["Our DFT code, r²SCAN single point (8 atoms, 75 k-points): 5 s on 4 vCPUs (AMD EPYC).", "Our DFT code, HSE06 single point with band energies (8 atoms, 75 k-points, bands at 3 k-points): 38 s on 16 vCPUs (AMD EPYC).", "Our DFT code, r²SCAN single point with band energies (8 atoms, 5×5×5 k-mesh, bands at 4 k-points): 6 s on 4 vCPUs (AMD EPYC).", "Our DFT code, r²SCAN DFPT Γ-point phonons, permittivity and Born charges with their ground state (8 atoms, 75 k-points, 7×7×7 k-mesh for the density and further k-points of its own for the field's response): 26 s on 16 vCPUs (AMD EPYC).", "pydefect, finite-size charge corrections, 13 runs: 2 to 3 s each on 4 vCPUs, summing to 28 s.", "Its runs, timed or not, include those on the perfect crystal, and the semilocal search for the defect's structures."]}}